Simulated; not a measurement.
{"formula": "KIO3", "space_group": "R3m", "property": "the electronic and static permittivities, Born charges and optical vibrations at Γ", "method": {"name": "the dielectric response, starting from the crystal as relaxed in PBEsol", "program": "our DFT code", "run_in": "PBEsol", "as_run": ["Our DFT code calculated the response to a field and the vibrations at Γ by perturbation theory in PBEsol, for the relaxed crystal."], "by_quantity": ["birefringence: PBEsol, of the electrons alone, at long wavelengths; in size", "refractive index: PBEsol, of the electrons alone, at long wavelengths"], "in_general": "Perturbation theory gives the electronic permittivity and, except in most magnets, the Born charges. Where it can't take the ground state's functional, another stands in. Harmonic vibrations give the ions' part. Against measurements, r²SCAN's electronic permittivity was typically 5% off (HSE06's 2%), at worst 31% high or 66% low, and the top frequency 3%. Across 120 crystals, r²SCAN's static permittivity was typically 4% off below 20, and 21% above. Our DFT code gives the electrons' response and force constants. A repeat uses VASP. Our own scripts take slopes where runs give only forces or Berry phases, impose symmetry and sum rules, find the modes, and apply Gonze and Lee's formulas.", "caveats": ["At room temperature the crystal is triclinic, so a measurement may be of that form and not of this one."]}, "notes": ["Our DFT code calculated the response to a field and the vibrations at Γ by perturbation theory in PBEsol, for the relaxed crystal."], "values": {"electronic_permittivity": 4.1, "static_permittivity": 10.7, "refractive_index": 2.024, "birefringence": 0.162, "lowest_optical_vibration_at_Γ_in_cm⁻¹": 87, "highest_vibration_at_Γ_without_the_longitudinal_shift_in_cm⁻¹": 692, "highest_vibration_at_Γ_with_the_longitudinal_shift_in_cm⁻¹": 764}, "structure": {"cell": {"a": 6.167, "c": 7.832}, "sites": [["K", "3a", 0, 0, 0], ["I", "3a", 0, 0, 0.5031], ["O", "9b", 0.1512, 0.8488, 0.3913]], "relaxed_in": "PBEsol", "starting_structure": "a calculated one from the Materials Project"}, "notes_on_the_results": {"notes": ["Electronic permittivity ε∞, with the ions held: 4.31 in the plane of a and b and 3.67 along c, with a mean of 4.10. Well below the gap and above the vibrations, the mean gives a refractive index of 2.024, and the birefringence is 0.162, with the lower index for a field along c.", "Born charges in e, as means over directions: K +1.24, I +4.16 (principal values +3.37, +4.56 and +4.56), O −1.80 (principal values −3.48, −0.98 and −0.96). For a shift and a field along c they are +1.20, +3.37 and −1.53.", "Static permittivity, with the ions free and the cell held: 11.6 in the plane of a and b and 8.91 along c, with a mean of 10.7. Of the 6.62 that the ions add to the mean, 3.44 comes from the vibration at 87 cm⁻¹ (kinetic energy 80% K and 11% O), 1.20 from that at 90 cm⁻¹ (82% K and 12% I) and 1.01 from that at 654 cm⁻¹ (87% O and 13% I). The polar vibrations' mean frequency, weighted by what each adds and taken over inverse squares, is 104 cm⁻¹.", "Optical vibrations at Γ, without the longitudinal shift, in cm⁻¹: 87* (×2), 90*, 112, 168* (×2), 272* (×2), 316*, 654* (×2), 692*. Those marked * are infrared-active. The lowest one's kinetic energy is 80% K and 11% O, and the highest one's 92% O. With the field that a long polar wave brings, the highest frequency in any direction is 764 cm⁻¹, and that vibration's kinetic energy is 87% O and 13% I."]}, "run_times": {"this_calculation": ["Our DFT code, PBEsol DFPT Γ-point phonons, permittivity and Born charges with their ground state (5 atoms, 196 k-points, 784-point k-mesh for the field's response in a reduced basis): 66 s on 4 vCPUs (AMD EPYC)."]}}